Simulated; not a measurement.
{"property": "core-level binding energies and their shifts (XPS)", "surface": "bare amorphous InGaZnO₄", "species": "EtOH (ethanol), adsorbed whole. Its O is bonded to 1 Zn of the surface. It donates 1 hydrogen bond.", "structure_from": "r²SCAN+rVV10 in our DFT code relaxed it, after a search with a learned potential. It's the lowest structure found in which the adsorbate stays whole, and its reactions, which may lead lower, weren't searched for. In that functional it lies at -1.72 eV from the clean slab and the free adsorbate.", "series": ["Core levels after adsorption of water and the alcohols, ROH, on bare amorphous InGaZnO₄, changing the group R"], "slab": "The slab was cut from a glass that the learned potential PET-MAD-S 1.6 quenched from the melt, and that r²SCAN+rVV10 relaxed to zero stress. Its lower part is held, and carries three split water molecules. That potential placed the water, and annealed the slab, and r²SCAN+rVV10 then chose among several forms. Here its cell has 52 O, 12 Zn, 12 In, 12 Ga, 12 H and 2 C in all, on 1.16 nm², which makes 0.86 of the added species per nm². This is one patch of 1.2 nm² of one glass, whose sites differ from each other and from other patches'.", "definition": "A binding energy is the energy that takes one electron out of that atom's core shell, with the other electrons relaxed and the nuclei held, as in the main line of an X-ray photoelectron spectrum (XPS). It counts from the clean face's vacuum level, with the substrate's own lines held where they are on the clean face, as spectra are aligned in practice. A measured spectrum counts from the sample's Fermi level, and so lies several eV lower, so it's the distances between the lines here, the substrate's included, that compare with one. A shift is this line less the other, so that a positive one is a higher binding energy. Its initial-state part is the change in the depth of the shell's Kohn–Sham level without a hole, and its final-state part is the rest, which is negative where the hole is better screened. Satellites, multiplets and vibrations are left out.", "method": "Plane-wave PAW DFT in VASP 6.6.1, in r²SCAN, HSE06 and PBEsol, all on that one structure, with a cutoff of 450 eV, real-space projectors, Gaussian smearing of 0.05 eV, the Γ point, and the Coulomb kernel cut off across the vacuum. The PAW files are O, Zn, In_d, Ga_d, H and C. Each energy is the difference of two self-consistent total energies, with and without the hole (ΔSCF). The hole is spherical and has no spin, and the rest of the core is frozen. The runs have no spin. The electron leaves the slab. Our own classical correction turns the thin slab, with a hole in every cell, into a thick solid with one hole. It treats the hole as a charge in a layered dielectric (after Komsa and Pasquarello, Phys. Rev. Lett. 110, 095505, 2013), whose permittivity is the slab's own answer to a field in r²SCAN. With a hole the bands' fillings are held, with few or no empty bands, so VASP's warnings of too few bands and of their order are expected. The energy is minimised until a step gains under 3 meV, or for at most 16 steps (twice, if those still gain over 30), in PBEsol from the ground state's orbitals, and then in each other functional from the last one's. That aims at the state which grows out of the ground state, though where the hole pulls an empty level down, electrons can drift into it. Charges are Bader's, from critic2, and count the hole's own. They're only a rough guide to a shift, since a hole makes its atom's basin swell, and the border between two atoms of one element moves easily. So a species' gain of Bader electrons overstates what the hole draws from the slab, most of all where its atom is bonded to the surface. A bond here is a distance within about 0.4 Å of the sum of two covalent radii.", "scale": "The calculation gives only differences, so each functional is made to match one measured line of each element, which no shift depends on: O 1s at 539.9 eV in H2O gas (as given by Ozaki et al., 2016); C 1s at 290.84 eV in CH4 gas (as given by Wang and Chong, 2025); Zn 2p3/2 at 1021.8 eV from the Fermi level in zinc (as given by the X-Ray Data Booklet), with HSE06 made to match r²SCAN on ZnMe2 gas instead; Ga 2p3/2 at 1116.4 eV from the Fermi level in gallium (as given by the X-Ray Data Booklet), with HSE06 made to match r²SCAN on GaMe3 gas instead; In 3d5/2 at 443.9 eV from the Fermi level in indium (as given by the X-Ray Data Booklet), with HSE06 made to match r²SCAN on InMe3 gas instead. ", "known_errors": "Our lab check was on OH, water and small molecules on oxides, half of them on TiO₂. r²SCAN missed 14 measured shifts between two lines of one element in one sample by 0.30 eV on average, or 11% of their mean size (HSE06 by 0.31 eV and PBEsol by 0.29 eV), and by 1.1 at most, and had the right sign in 14 of the 14 of 0.2 eV or more. It missed 4 distances between lines of unlike elements by 0.34 eV on average, or 0.16% (HSE06 by 0.26 eV and PBEsol by 0.53 eV), and by 0.5 at most. That met our own marks. It had no case like this one, with such a species on this sort of substrate, so these values' errors may be larger. The scale of Zn, Ga and In is set in a metallic crystal, and carries over to other materials less well. On such scales r²SCAN's binding energies of gases were off from measurements by -0.1 to +0.1 eV for Sn, -1.2 to -0.3 eV for Ti, -1.1 to -0.3 eV for Cr, +0.3 to +0.4 eV for Fe and +0.2 to +0.9 eV for Co (at most 0.3%), and no other element was tested. A distance between such a line and another element's has that error too, and shifts between like compounds should be surer. On the molecules by which we chose the PAW files, r²SCAN's shifts differed on average from those of all-electron PySCF, whose whole core relaxes, by 0.03 eV for O (2%; 8 molecules; 0.05 eV in the final-state part alone), 0.05 eV for C (1%; 10 molecules; 0.03 eV in the final-state part alone), 0.14 eV for Zn (6%; 3 molecules; 0.29 eV in the final-state part alone), 0.04 eV for Ga (2%; 4 molecules; 0.29 eV in the final-state part alone) and 0.04 eV for In (2%; 3 molecules; 0.08 eV in the final-state part alone). In tests on a few insulators and semiconductors, a line moved by 0.03 eV on average and 0.16 at most with the holes twice as far apart, at the same coverage (21 holes, in PBEsol); by 0.03 eV on average and 0.10 at most with a thicker slab (9 holes, in PBEsol); by 0.01 eV on average and 0.08 at most with a finer k-mesh (15 holes, in PBEsol); by 0.03 eV on average and 0.13 at most with a cutoff of 600 eV and exact projectors (9 holes, in r²SCAN). Between our thin slabs of one compound, the distance of the substrate's own lines from each other varies by up to about 0.4 eV (0.7 in SrTiO₃). No shift of a surface species from a free molecule was checked against measurements, and such a one also has the error of the face's vacuum level. The lines are for this coverage, and include the field of the species in the other cells. In three PBEsol tests outside metals, a quarter of the coverage moved a line by 0.14 to 0.37 eV, or 14 to 27% of the species' change to the vacuum level. A line also depends on its structure: bonds 0.02 Å shorter moved one molecule's Hf 4f by 0.22 eV.", "substrate": {"about": "Its own lines are of a hole on one atom near the clean slab's middle, which is only 5 Å under its outermost atoms, moved by their initial-state shifts to the mean of that element's atoms there.", "binding_energy_eV": {"In 3d5/2": {"r²SCAN": 450.38, "HSE06": 450.5, "PBEsol": 450.19}, "Ga 2p3/2": {"r²SCAN": 1123.01, "HSE06": 1123.15, "PBEsol": 1122.76}, "Zn 2p3/2": {"r²SCAN": 1027.16, "HSE06": 1027.3, "PBEsol": 1027.0}, "O 1s": {"r²SCAN": 536.04, "HSE06": 536.05, "PBEsol": 536.09}}, "standard_deviation_of_those_atoms'_levels_in_r²SCAN_eV": {"In": 0.25, "Ga": 0.2, "Zn": 0.23, "O": 0.27}, "electronic_permittivity_in_the_slab's_middle_in_r²SCAN": 4.2, "change_of_the_vacuum_level_from_the_clean_face's_in_r²SCAN_eV": -0.81}, "lines": [{"line": "O 1s", "atom": "O1", "which_is": "O in EtOH, bonded to H and C, and to Zn of the surface", "atoms_like_it_with_itself": 1, "bond_lengths_ang": {"H": [1.02], "C": [1.45], "surface Zn": [2.01]}, "hydrogen_bonds": ["donated to O, 1.62 Å from the H"], "height_over_the_clean_face's_outermost_heavy_atom_ang": 0.1, "binding_energy_eV": {"r²SCAN": 538.91, "HSE06": 538.95, "PBEsol": 538.87}, "shifts": [{"from": "the substrate's own line", "eV": {"r²SCAN": 2.87, "HSE06": 2.9, "PBEsol": 2.78}, "initial-state_part_in_r²SCAN_eV": 1.55, "final-state_part_in_r²SCAN_eV": 1.32}, {"from": "free EtOH's O bonded to H and C", "eV": {"r²SCAN": 0.14, "HSE06": 0.19, "PBEsol": 0.04}, "initial-state_part_in_r²SCAN_eV": 2.23, "final-state_part_in_r²SCAN_eV": -2.09}], "in_r²SCAN": {"bader_charge_without_and_with_the_hole_e": [-1.24, -0.76], "species'_gain_of_bader_electrons_with_the_hole": 0.22, "correction_for_the_hole's_images_already_included_eV": 2.88}}, {"line": "C 1s", "atom": "C2", "which_is": "C in EtOH, bonded to 2 H, O and C", "atoms_like_it_with_itself": 1, "bond_lengths_ang": {"H": [1.09, 1.09], "O": [1.45], "C": [1.51]}, "height_over_the_clean_face's_outermost_heavy_atom_ang": 1.4, "binding_energy_eV": {"r²SCAN": 292.7, "HSE06": 292.81, "PBEsol": 292.58}, "shifts": [{"from": "free EtOH's C bonded to 2 H, O and C", "eV": {"r²SCAN": 0.36, "HSE06": 0.44, "PBEsol": 0.22}, "initial-state_part_in_r²SCAN_eV": 1.59, "final-state_part_in_r²SCAN_eV": -1.23}], "in_r²SCAN": {"bader_charge_without_and_with_the_hole_e": [0.47, -0.6], "species'_gain_of_bader_electrons_with_the_hole": 0.14, "correction_for_the_hole's_images_already_included_eV": 3.05}}, {"line": "C 1s", "atom": "C3", "which_is": "C in EtOH, bonded to 3 H and C", "atoms_like_it_with_itself": 1, "bond_lengths_ang": {"H": [1.09, 1.09, 1.09], "C": [1.51]}, "height_over_the_clean_face's_outermost_heavy_atom_ang": 1.3, "binding_energy_eV": {"r²SCAN": 290.84, "HSE06": 290.91, "PBEsol": 290.74}, "shifts": [{"from": "free EtOH's C bonded to 3 H and C", "eV": {"r²SCAN": 0.11, "HSE06": 0.17, "PBEsol": -0.03}, "initial-state_part_in_r²SCAN_eV": 1.32, "final-state_part_in_r²SCAN_eV": -1.21}], "in_r²SCAN": {"bader_charge_without_and_with_the_hole_e": [0.0, -1.12], "species'_gain_of_bader_electrons_with_the_hole": 0.1, "correction_for_the_hole's_images_already_included_eV": 3.05}}, {"line": "Zn 2p3/2", "atom": "Zn4", "which_is": "surface Zn bonded to 3 O, and to O of the species", "atoms_like_it_with_itself": 1, "bond_lengths_ang": {"O": [1.9, 1.96, 2.03], "species O": [2.01]}, "height_over_the_clean_face's_outermost_heavy_atom_ang": -1.6, "binding_energy_eV": {"r²SCAN": 1027.49, "HSE06": 1027.64, "PBEsol": 1027.34}, "shifts": [{"from": "the substrate's own line", "eV": {"r²SCAN": 0.33, "HSE06": 0.34, "PBEsol": 0.35}, "initial-state_part_in_r²SCAN_eV": 0.13, "final-state_part_in_r²SCAN_eV": 0.2}], "in_r²SCAN": {"bader_charge_without_and_with_the_hole_e": [1.32, 1.91], "correction_for_the_hole's_images_already_included_eV": 2.59}}], "agreement_of_the_functionals": {"shifts_whose_sign_they_agree_on": 3, "shifts_whose_sign_they_disagree_on": 0, "other_shifts_within_0.1_eV_of_zero_in_one_or_more": 2, "their_mean_span": "0.14 eV, or 18% of the shifts' mean size"}, "clean_face's_top_atoms'_binding_energies_in_r²SCAN_eV": ["Zn bonded to 3 O, 3.0 Å deep: 1027.48", "Zn bonded to 3 O, 1.9 Å deep: 1028.13", "O bonded to Ga and In, 0.0 Å deep: 535.19", "O bonded to 2 Ga and Zn, 3.1 Å deep: 536.43", "O bonded to Zn and 2 Ga, 0.9 Å deep: 537.14", "O bonded to Ga, Zn and In, 2.0 Å deep: 536.06", "O bonded to Ga, Zn and In, 2.1 Å deep: 536.50", "O bonded to 3 Ga, 2.8 Å deep: 535.98", "O bonded to 3 Ga, 1.5 Å deep: 537.15", "O bonded to 2 Ga, 0.4 Å deep: 535.70"], "structure": {"about": "In Å, with z along the outward normal. The atoms with lines are numbered, and the rest of the species and the slab's nearest atoms follow.", "cell_ang": [[10.829, 0.0, 0.0], [0.318, 10.751, 0.0], [0.0, 0.0, 24.0]], "atoms": ["O1 0.00 0.00 0.00", "C2 0.16 0.68 1.27", "C3 1.35 1.61 1.16", "Zn4 -0.09 1.02 -1.74", "H 1.19 2.38 0.39", "H 2.25 1.04 0.92", "H 1.51 2.13 2.10", "H 0.32 -0.08 2.03", "H -0.75 1.23 1.50", "H -0.74 -0.70 0.02", "O -1.85 -1.79 -0.44", "O 0.23 2.86 -2.06", "O -1.95 0.80 -2.30", "O 1.22 -0.26 -2.64", "O 2.17 4.75 -0.10", "Ga -2.40 -0.92 -1.99", "Ga -0.84 -3.02 -1.37", "O 1.00 -3.00 -0.96", "Zn 2.15 -1.74 -1.62", "Ga 0.73 -0.57 -4.40", "In 1.48 2.93 -3.82", "O -1.15 -2.08 -2.91", "O 0.81 1.21 -4.95", "In 3.63 3.98 -1.25", "O 3.04 2.40 -2.44", "Zn 3.23 0.56 -2.47", "Ga -0.88 4.30 -2.41", "In -2.74 2.10 -3.80"]}, "run_times": ["the ground state of a slab in VASP, in PBEsol and then r²SCAN and then HSE06, with its answer to a field (102 atoms): 2,249 s on 16 vCPUs (Intel Xeon).", "a core hole of a slab in VASP, in PBEsol and then r²SCAN and then HSE06, 4 runs (102 atoms): 663 to 1,134 s each on 16 vCPUs (AMD EPYC, Intel Xeon)."]}